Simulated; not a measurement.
{"formula": "Pt2CrAl", "space_group": "I4/mmm", "property": "magnetic ground state among collinear orders", "method": {"name": "r²SCAN", "program": "dft", "known_error": "On metals of V to Ni other than oxides and halides in our tests, it told rightly whether a magnet has a net moment or is an antiferromagnet in 82 of 96, made strong magnets' net moments 14% too large on average, and gave moments to 13 of 22 that have no magnetic order. Its competing phases and elements may have used any of our builds. Put on one zero, their energies agreed within 0.13 meV per atom in nine of ten, but about one magnetic run in fifty ended in another state."}, "notes": ["The moments are spins alone, and a site's is that within a sphere whose radius is about 0.4 of its atom's shortest bond.", "The values with spin–orbit coupling rest on a further run, with no atom moved and the spins started along c. All the others leave it out.", "r²SCAN puts the magnetic metals Cr, Fe and Co too low in energy beside many of their compounds, so one that has been made can seem unstable, most of all where that element is among its competing phases.", "Plain r²SCAN's moments in the antiferromagnetic metals that we tested were about right where the measured ones are large, but 1 to 2 μB too high where those are about 2 μB or less. Plain r²SCAN also gives moments, small or large, to many metals that have no magnetic order."], "caution": "Some of these results are doubtful; see the notes after them.", "values": {"magnetic_order": "antiferromagnetic", "kind_of_order_is_decided_in_this_method": true, "net_moment_μB_per_formula_unit": 0.0, "site_moments_μB": {"Cr": [3.32, -3.32], "Al": [0.05, -0.05]}, "with_spin_orbit": {"sizes_of_spin_moments_μB": {"Cr": 3.31}}, "without_it_on_the_same_k_points": {"sizes_of_spin_moments_μB": {"Cr": 3.32}}, "list_of_orders": [{"order": "the ground state's order (spins opposed in none of the Cr–Cr pairs at 4.05 Å, all at 4.56 Å and none at 7.09 Å)", "energy_meV_per_magnetic_atom": -227}, {"order": "spins opposed in none of the Cr–Cr pairs at 4.05 Å, half at 4.56 Å and all at 7.09 Å", "energy_meV_per_magnetic_atom": -122}, {"order": "spins opposed in half of the Cr–Cr pairs at 4.05 Å, half at 4.56 Å and all at 7.09 Å", "energy_meV_per_magnetic_atom": -100}, {"order": "spins opposed in half of the Cr–Cr pairs at 4.05 Å, half at 4.56 Å and none at 7.09 Å", "energy_meV_per_magnetic_atom": -80}, {"order": "spins opposed in all of the Cr–Cr pairs at 4.05 Å, half at 4.56 Å and all at 7.09 Å", "energy_meV_per_magnetic_atom": -25}, {"order": "parallel spins", "energy_meV_per_magnetic_atom": 0}]}, "structure": {"cell": {"a": 4.022, "c": 7.173}, "sites": [["Pt", "4d", 0, 0.5, 0.25], ["Cr", "2a", 0, 0, 0], ["Al", "2b", 0, 0, 0.5]], "relaxed_in": "r²SCAN", "starting_structure": "a calculated one from the Alexandria database"}, "ground_state": {"method": "r²SCAN", "program": "dft", "energy_above_hull_meV_per_atom": 25}, "notes_on_the_results": {"notes": ["By their coarse meshes of k-points, the list's energies can be several meV off.", "Spins are parallel out to 4.02 Å, and opposed in all of the Cr–Cr pairs at 4.58 Å and in none at 5.69 Å. The spins form alternating (001) layers, 3.6 Å apart.", "This is the lowest state found from seven collinear starts. The list's distances and energies, per Cr, are from rougher runs with fewer k-points, on the structure relaxed from parallel spins. With the two compared states relaxed and with the full k-points, this state lies 226 meV per Cr below parallel spins. The list leaves out further states, from −17.3 up."]}}